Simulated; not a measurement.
{"formula": "BeZnSi2As4", "space_group": "I-4", "property": "dielectric response", "method": {"name": "r²SCAN perturbation theory, at 0 K", "program": "dft", "known_error": "In our tests against measurements, in r²SCAN, electronic permittivities of main-group and closed-shell compounds were typically 4% too high (65 crystals), and static ones under 20 were 4% off (85, mostly measured at room temperature)."}, "notes": ["In our tests on crystals that have gaps under 1.5 eV and no Pb or Bi, the electronic permittivity was up to 40% off.", "The indices and the reflectance, at normal incidence, hold well below the gap and above the vibrations, and the polarisability is by Clausius and Mossotti's relation. A single permittivity is a mean over directions, and the single index and the reflectance follow from the mean electronic permittivity. The principal indices are listed lowest first, and the birefringence is their spread.", "Tensors have x along a and y in the plane of a and b, and a Born tensor is that of the atom at its site's listed position, with a row for each direction of the field. An element's sites are numbered in the structure's order.", "The listed frequencies are harmonic, at Γ and transverse, with each degenerate set given once. Stability away from Γ wasn't calculated.", "The static permittivity is for a cell that keeps its shape, so it leaves out any part from a piezoelectric strain.", "The remaining notes are on the crystal's structure and ground state.", "The gap in r²SCAN is typically 20 to 30% too narrow, by our tests."], "caution": "Some of these results are doubtful; see the notes after them.", "structure": {"cell": {"a": 5.464, "c": 10.814}, "sites": [["Be", "2a", 0, 0, 0], ["Zn", "2c", 0, 0.5, 0.25], ["Si", "2b", 0, 0, 0.5], ["Si", "2d", 0, 0.5, 0.75], ["As", "8g", 0.2374, 0.248, 0.8802]], "relaxed_in": "r²SCAN", "starting_structure": "a calculated one from the Open Quantum Materials Database"}, "values": {"static_permittivity": 11.6, "electronic_permittivity": 10.3, "ionic_permittivity": 1.28, "refractive_index": 3.21, "principal_refractive_indices": [3.197, 3.197, 3.234], "birefringence": 0.037, "reflectance_below_the_gap": 0.275, "electronic_polarisability_Å3_per_formula_unit": 29.1, "static_permittivity_tensor": [[11.5, 0, 0], [0, 11.5, 0], [0, 0, 11.7]], "electronic_permittivity_tensor": [[10.2, 0, 0], [0, 10.2, 0], [0, 0, 10.5]], "born_charges_e": [{"site": "Be", "mean": 1.28, "tensor": [[1.39, -0.14, 0], [0.14, 1.39, 0], [0, 0, 1.06]]}, {"site": "Zn", "mean": 1.6, "tensor": [[1.63, 0.16, 0], [-0.16, 1.63, 0], [0, 0, 1.55]]}, {"site": "Si1", "mean": 1.88, "tensor": [[1.86, 0.12, 0], [-0.12, 1.86, 0], [0, 0, 1.93]]}, {"site": "Si2", "mean": 1.75, "tensor": [[1.63, -0.37, 0], [0.37, 1.63, 0], [0, 0, 2.0]]}, {"site": "As", "mean": -1.63, "tensor": [[-1.71, -0.02, 0.07], [-0.13, -1.55, 0.05], [0.15, -0.02, -1.64]]}], "infrared_active_frequencies_cm-1": [102, 122, 150, 166, 231, 255, 364, 379, 400, 406, 476, 509], "permittivity_that_each_adds": [0.07, 0.0, 0.01, 0.03, 0.17, 0.11, 0.1, 0.03, 0.28, 0.11, 0.3, 0.08], "other_optical_frequencies_cm-1": [198, 209, 230], "highest_polar_longitudinal_frequency_cm-1": 515}, "ground_state": {"method": "r²SCAN", "program": "dft", "energy_above_hull_meV_per_atom": 10, "magnetic_order": "none"}, "notes_on_the_results": {"notes": ["The k-mesh may be coarse for the vibrations. It wasn't refined further, since a small error in their forces would change the static permittivity by under 4%.", "The least direct gap is only 1.44 eV in r²SCAN, whose gaps are usually too narrow, so the electronic permittivity and the figures that follow from it may be too large. In our tests r²SCAN's ε∞ was 7% above measurement in GaAs, but 29% in Cu₂O, whose band edge has d states.", "Of the 1.28 that the ions add to the mean permittivity, 0.30 comes from the vibration at 476 cm⁻¹ (kinetic energy 91% Be), 0.28 from that at 400 cm⁻¹ (80% Si and 17% As) and 0.17 from that at 231 cm⁻¹ (50% Zn and 48% As). The polar vibrations' mean frequency, weighted by what each adds and taken over inverse squares, is 268 cm⁻¹.", "The lowest optical vibration's kinetic energy is 61% As and 30% Zn, and the highest one's 85% Be."]}, "run_times": {"this_property": ["r²SCAN DFPT Γ-point phonons, permittivity and Born charges with their ground state (8 atoms, 128 k-points, 432-point k-mesh for the density and further k-points of its own for the field's response): 55 s on 16 vCPUs (AMD EPYC)."]}}